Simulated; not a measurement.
{"property": "binding energies and charge levels of a defect pair", "host": "zinc-blende InP", "formula": "InP", "space_group": "F-43m", "defect": "Cd on a site of In next to an interstitial H", "symbol": "Cd_In–H_i", "method": "The defects' values and the gaps are calculated by DFT, and not measured. The main ones are the hybrid HSE06's, with r²SCAN's beside them where those were obtained. The program is the DFT code, a plane-wave PAW code, at 420 eV, with one mean-value k-point in each supercell. In every functional the cell is held at r²SCAN's lattice, and the host's sites and the distances between them are r²SCAN's. At each charge r²SCAN relaxed many starts in the small cell (sites, bonds made or broken, spins and random moves), and the best of those in the main cell. HSE06 then relaxed the best few at the charges that might be stable, with further starts where a carrier might settle on one atom. In the main cell the lowest states' energies add r²SCAN's change from that k-point to a 2×2×2 mesh. Charged cells have Kumagai and Oba's correction (Phys. Rev. B 89, 195205), by our own code, with the static permittivity. Band edges are the perfect crystal's in the same functional, a hybrid's from a coarse mesh plus r²SCAN's change to a fine one, and they aren't shifted to the measured gap. As a check of the size, r²SCAN's lowest structures were relaxed again in the large cell. There is no spin–orbit coupling, dispersion term or vibrational energy. Each run's spin is collinear and fixed. Open shells with no net spin were tried only on dangling bonds in a covalent crystal, or where some moments had turned over by themselves. Holes on separate anions were mostly tried only with parallel spins, so their net spin is undecided.", "known_error": "Against 60 measured levels of pairs, most of them in Si and none a deep one in an oxide, this method's HSE06 missed by 0.09 eV on average and by at most 0.42, so close levels or spins may be in the wrong order, and 14 of the 60 came out metastable or at or beyond a band's edge. Against 18 measured binding energies HSE06 missed by 0.21 eV on average and by at most 0.74, nearly always binding too strongly. Other functionals' values weren't checked against measurements. Levels in wide-gap oxides and nitrides are probably less sure, since they move with the share of exact exchange. The large cell moved about 95% of r²SCAN's levels and bindings by 0.09 eV or less, though it tends to move a layered host's further. Searching 61 defects again, with three times the random moves, found a lower state in HSE06 for 5 of them, by 0.2 to 0.5 eV, and at 7 of 183 stable charges.", "definitions": "The two parts are nearest neighbours of their kinds of site, and an interstitial lies beside its partner or on an atom beside it. A binding energy is the separate parts' energy less the pair's, so it's positive where they attract. At a fixed charge the parts share it in the cheapest way that their counted states allow, which may leave a hole (h⁺) or an electron (e⁻) to the crystal. At a given Fermi level each has its own stable charge, and electrons come and go at that level. A neutral defect is the lowest of its neutral state and its charged ones with their carriers given to the crystal, at the band's edge or self-trapped. Each charge has the lowest sites, shape and spin that were found for it, so a level may join states on unlike sites. Levels are thermodynamic. Stable charges, structures and unlabelled values are HSE06's. A level at or just beyond an edge is of a localised state, and may lie inside the real gap, above all where HSE06's is too narrow. Another functional's values are for the same charges, from its own valence band, and may lie outside its own gap. They're left out where no such state was obtained in it, or its lowest isn't counted. A state isn't counted if a carrier has over 30% of its weight spread on the far half of the atoms, so shallow, hydrogen-like levels are missing, and such a donor or acceptor shows as charged across the gap. Nor is one in which the host breaks down at an extreme charge, by joining its anions with more holes than the parts bring or by further atoms leaving their sites, though most that have a milder charge's shape do count, as do most pairs with v_O at +2. Such states weren't searched in full. A state's energy is its cell's less the perfect cell's, with its electrons exchanged at the valence band's top and no reservoir for its atoms. Its nearest atoms are in Å from its middle. An atom's moment is the spin in its share of the cell, which can be a neighbour's dangling bond's. A small v is a vacancy.", "notes_with_values_in_HSE06_unless_they_name_another_method": [], "band_gap_eV": {"HSE06": 1.35, "r2SCAN": 1.03}, "binding_energies": {"at_fixed_charge": [{"reaction": "Cd_In(-1) + H_i(+1) → Cd_In–H_i(0)", "binding_eV": {"HSE06": 0.82, "r2SCAN": 0.81, "r2SCAN_in_the_large_cell": 0.81}}], "by_fermi_level_in_HSE06": [{"fermi_level": "the valence band's top", "reaction": "Cd_In(-1) + H_i(+1) → Cd_In–H_i(0)", "binding_eV": {"HSE06": 0.82}}, {"fermi_level": "mid-gap", "reaction": "Cd_In(-1) + H_i(+1) → Cd_In–H_i(0)", "binding_eV": {"HSE06": 0.82}}, {"fermi_level": "the conduction band's bottom", "reaction": "Cd_In(-1) + H_i(-1) → Cd_In–H_i(0) + 2 e⁻", "binding_eV": {"HSE06": 0.77}}], "between_neutral_defects_in_HSE06": {"binding_eV": {"HSE06": 2.17}, "with_their_carriers_in_the_crystal": ["Cd_In(-1)", "H_i(+1)"]}}, "stable_charges_in_HSE06": [0], "charge_transition_levels": [], "parts_alone": {"Cd_In": {"stable_charges_in_HSE06": [-1], "charge_transition_levels": []}, "H_i": {"stable_charges_in_HSE06": [1, -1], "charge_transition_levels": [{"transition": "(+1/-1)", "above_valence_band_eV": {"HSE06": 1.33, "r2SCAN": 1.03, "r2SCAN_in_the_large_cell": 1.03}, "below_conduction_band_in_HSE06_eV": 0.03}], "levels_of_metastable_charges_between": [{"transition": "(0/-1)", "above_valence_band_eV": {"HSE06": 1.02, "r2SCAN": 0.75, "r2SCAN_in_the_large_cell": 0.75}, "below_conduction_band_in_HSE06_eV": 0.33}]}}, "states": [{"method": "HSE06, with r²SCAN's change to the finer mesh in its energy", "charge": 0, "stable_for_fermi_levels_eV": [0.0, 1.35], "net_spin_μB": 0, "structure": "One Cd lies 0.64 Å from a 4-fold site of In, with 1 H at 2.17 Å and 3 P at 2.50 Å. One H lies between the sites, with 1 P at 1.41 Å. Those two atoms are 2.17 Å apart.", "energy_eV": {"HSE06": -2671.506}, "of_which_Kumagai_Oba_correction_eV": 0, "nearest_atoms": ["Cd 0.63 0.62 -0.63", "H -0.63 -0.62 0.63", "P -1.44 -1.44 1.44", "P 1.79 -1.26 -1.79", "P 1.78 1.78 1.26", "P -1.26 1.78 -1.78", "In -2.77 0.30 2.77", "In 0.30 -2.78 2.77", "In -2.77 -2.78 -0.30"], "next_state_found": {"method": "HSE06, with r²SCAN's change to the finer mesh in its energy", "higher_by_eV": {"HSE06": 0.29}, "net_spin_μB": 0, "structure": "One H lies between the sites, with 1 P at 1.42 Å. One Cd lies 0.41 Å from a 4-fold site of In, with 3 P at 2.50 Å. Those two atoms are 4.81 Å apart."}}], "search": {"charges_tried": [-2, -1, 0, 1, 2], "r2SCAN_relaxations_in_the_small_cell": 233, "r2SCAN_relaxations_in_the_main_cell": 17, "HSE06_relaxations": 3}, "host_crystal": {"lattice": "relaxed in r²SCAN", "primitive_cell_Å": ["2.9536 -2.9536 0.0000", "-2.9536 0.0000 -2.9536", "2.9536 2.9536 0.0000"], "atoms_Å": ["In 0.0000 0.0000 0.0000", "P 1.4768 -1.4768 -1.4768"], "static_permittivity_in_r2SCAN_xx_yy_zz": [12.7, 12.7, 12.7], "supercells": {"small": {"atoms": 64, "nearest_image_Å": 11.8}, "main": {"atoms": 216, "nearest_image_Å": 17.7, "matrix": [[-3, -6, -3], [-3, 0, 3], [-3, 0, -3]], "k_point": [0.23, -0.23, -0.25]}, "large": {"atoms": 512, "nearest_image_Å": 23.6}}}, "run_times": ["search of many r²SCAN relaxations, four at a time, in the small cell, 9 runs (64 to 65 atoms): 795 to 1,750 s each on 16 vCPUs (AMD EPYC).", "r²SCAN relaxation, in the main cell, 18 runs: 4 to 23 s each on one H100.", "HSE06 band edges, in the primitive cell (2 atoms): 10 s on 32 vCPUs (AMD EPYC).", "r²SCAN band edges, in the primitive cell, 2 runs (2 atoms): 5 to 24 s each on 32 vCPUs (AMD EPYC).", "HSE06 relaxation, in the main cell, 4 runs: 12 to 15 s each on one H100.", "r²SCAN single point, in the main cell on 2×2×2 k-points, 9 runs: 8 to 16 s each on one H100.", "r²SCAN single point, in the main cell, 2 runs: 4 s each on one H100.", "r²SCAN relaxation, in the large cell, 2 runs: 12 to 19 s each on one H100."]}